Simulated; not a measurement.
{"formula": "NbFeSb", "space_group": "F-43m", "property": "the elastic constants, and the bulk, shear and Young's moduli", "method": {"name": "small strains, starting from the crystal as relaxed in AM05", "program": "VASP 6.6.1", "run_in": "AM05", "as_run": ["VASP strained the relaxed crystal, in AM05."], "in_general": "The cell is strained slightly along each independent direction, its atoms are relaxed, and the elastic constants are read from the stresses, in the ground state's own method and magnetic order. The moduli are Hill's means for a dense polycrystal at 0 K. They say how a perfect crystal gives at first, and nothing of when it yields or breaks. Our DFT code, VASP or ABINIT gives the forces and stresses, and our own scripts fit the constants to them. Outside our DFT code they also relax the atoms, and they correct VASP's stress for its cutoff."}, "notes": ["VASP strained the relaxed crystal, in AM05."], "structure": {"cell": {"a": 5.879}, "sites": [["Nb", "4a", 0, 0, 0], ["Fe", "4c", 0.25, 0.25, 0.25], ["Sb", "4b", 0.5, 0.5, 0.5]], "relaxed_in": "AM05", "starting_structure": "a calculated one from the Materials Project"}, "values": {"bulk_modulus_in_GPa": 184, "shear_modulus_in_GPa": 89, "Young's_modulus_in_GPa": 229}, "notes_on_the_results": {"notes": ["Elastic constants in GPa (atoms relaxed under strains of about 1%): C₁₁ = 345, C₁₂ = 104, C₄₄ = 71.9.", "A polycrystal, by Hill's mean: bulk modulus 184 GPa, shear modulus 88.5 GPa, Young's modulus 229 GPa, Poisson's ratio 0.29."]}, "run_times": {"this_calculation": ["The learned potential PET-OMat, finite-difference Hessian to precondition DFT's relaxation, 2 runs (3 atoms): 12 s each on 4 vCPUs (AMD EPYC).", "VASP, AM05 relaxation in a fixed cell for the elastic constants, 2 runs (3 atoms, 1,024 k-points, 3 steps): 88 s to 1.7 min each on 16 vCPUs.", "Together these used 53 vCPU-minutes."]}}